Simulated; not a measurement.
{"formula": "Rb3La2NpTe6", "space_group": "C2/m", "property": "electric field gradients and quadrupole couplings", "method": {"name": "r²SCAN+rVV10", "program": "dft", "known_error": "In our tests on 74 crystals, none a known magnet or with a U, 83 quadrupole couplings lay typically 10% from the measured ones, but small ones can be far off, and in four salts with nearly degenerate d orbitals Fe's Mössbauer splittings were mostly 1.6 to 3 times too large."}, "notes": ["The gradients are for atoms at rest. Vzz is the tensor's principal value of largest size. A coupling is the size of eQVzz/h, for the isotope's tabulated quadrupole moment Q (Stone, IAEA, INDC(NDS)-0833, 2021). A site's number counts its element's sites in the structure's order.", "Spin–orbit coupling is left out, which can move the gradients at and beside Np and Te. In our tests it moved some heavy elements' by next to nothing, and Bi's in Bi₂Se₃ by over half.", "The gradients are those of the magnetic state, whose order, uneven filling of the orbitals or slight distortion can give a site a gradient or an asymmetry that the structure's symmetry forbids. Where it makes a site's atoms differ, the largest is given. An NQR line leaves out the hyperfine field of that order, which would split it.", "The remaining notes are on the crystal's structure and ground state.", "A partly filled 5f shell has several states in r²SCAN, and a calculation can end in one that is up to 0.1 eV per atom above the lowest, with another gap and another ranking of the magnetic orders.", "The ground state's moments on neptunium are the spins alone, without the orbital moments that spin–orbit coupling brings. The real moments on neptunium, and their order, may be quite different, or they may vanish.", "With moments on an open 5f shell, the gap in r²SCAN+rVV10 was typically one to two thirds of HSE06's in our tests, both without spin–orbit coupling, which may narrow them.", "With spin–orbit coupling a gap in r²SCAN+rVV10 is usually too narrow, so it needn't be nearer the real one than the gap without.", "r²SCAN+rVV10 can choose the wrong magnetic order, or give one to a crystal that really has none."], "caution": "Some of these results are doubtful; see the notes after them.", "structure": {"cell": {"a": 8.111, "b": 14.023, "c": 8.84, "beta": 107.73}, "sites": [["Rb", "2a", 0, 0, 0], ["Rb", "4g", 0, 0.3318, 0], ["La", "4h", 0, 0.1663, 0.5], ["Np", "2d", 0, 0.5, 0.5], ["Te", "4i", 0.2412, 0, 0.7092], ["Te", "8j", 0.2341, 0.3359, 0.7087]], "relaxed_in": "r²SCAN+rVV10", "starting_structure": "a calculated one from the Alexandria database"}, "values": {"sites": {"Rb1": {"Vzz_1e21_V_per_m2": -2.7, "asymmetry": 0.08, "isotope": "87Rb", "quadrupole_coupling_size_MHz": 8.73, "highest_NQR_line_MHz": 4.37}, "Rb2": {"Vzz_1e21_V_per_m2": -2.63, "asymmetry": 0.03, "isotope": "87Rb", "quadrupole_coupling_size_MHz": 8.49, "highest_NQR_line_MHz": 4.24}, "La": {"Vzz_1e21_V_per_m2": 2.03, "asymmetry": 0.12, "Vzz_axis": "at 56° to its shortest bond (to Te)", "isotope": "139La", "quadrupole_coupling_size_MHz": 10.1, "highest_NQR_line_MHz": 2.16}, "Np": {"Vzz_1e21_V_per_m2": null}, "Te1": {"Vzz_1e21_V_per_m2": 1.34, "asymmetry": 0.29}, "Te2": {"Vzz_1e21_V_per_m2": 0.85, "asymmetry": 0.43}}}, "ground_state": {"method": "r²SCAN+rVV10", "program": "dft", "energy_above_hull_meV_per_atom": 1, "magnetic_order": "ferromagnetic", "kind_of_order_is_decided_in_this_method": false}, "notes_on_the_results": {"notes": ["In 10²¹ V/m², Vzz comes out as +4.04 (asymmetry 0.87) at Np. That isn't given as a value, since the f shell may be partly filled, and this calculation can't be relied on for which of its orbitals are filled.", "Where the asymmetry is near 1, Vzz's sign and axis say little.", "The remaining notes are on the crystal's structure and ground state.", "The magnetic order is undecided, since the lowest states are too close to rank with confidence. The spins lie 8.1 Å or more apart and hardly couple, so they would be paramagnetic at all but the lowest temperatures.", "The gap depends on the order: in r²SCAN+rVV10 and on the same k-points, another state, with opposed spins and no net moment, has a gap that is 0.13 eV wider."]}, "run_times": {"this_property": ["r²SCAN+rVV10 single point with electric field gradients (12 atoms, 96 k-points, spin-polarised): 1.8 min on 16 vCPUs (Intel Xeon)."]}}